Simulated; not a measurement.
{"formula": "Cu3NiF6", "space_group": "C2/m", "property": "Bader charges", "method": {"name": "r²SCAN+U (U = 3 eV on Cu and 2.4 eV on Ni), with Bader's analysis of the density", "program": "our DFT code", "known_error": "In our tests on over 100 crystals, our DFT code's and VASP's mean charges of an element differed by 0.01 e in the median, and by about 0.3 e at most, in perchlorates, where our DFT code's match a calculation with all the electrons."}, "notes": ["Sites are numbered by element in the order of the structure's list, and are given only where an element's atoms differ by 0.05 e or more.", "A Bader charge is not an oxidation state: in a salt it's usually smaller, and in an alloy it also counts how the atoms share the space.", "Our own script averages the atoms' charges, and gives any maximum of the density on a bond between two like atoms of a non-metal or metalloid to those atoms.", "The remaining notes are on the crystal's structure and ground state.", "In our tests on five chlorides and bromides, the gap in r²SCAN with a U was up to 1.5 eV too narrow. We have tested no fluoride, whose gap may be several eV too narrow.", "r²SCAN+U can choose the wrong magnetic order, or give one to a crystal that really has none.", "Where Cu is beyond divalent, the gap and the moments can be false: r²SCAN with a U gave both to LaCuO₃, whose films are paramagnetic metals (Wang et al., arXiv:2504.07369, 2025)."], "caution": "The crystal's structure or ground state is in some doubt; see the notes after the results.", "structure": {"cell": {"a": 5.077, "b": 11.275, "c": 4.779, "beta": 100.74}, "sites": [["Cu", "2a", 0, 0, 0], ["Cu", "4f", 0.25, 0.25, 0.5], ["Ni", "2d", 0, 0.5, 0.5], ["F", "4i", 0.2325, 0, 0.7469], ["F", "8j", 0.2309, 0.3782, 0.7426]], "relaxed_in": "r²SCAN+U (U = 3 eV on Cu and 2.4 eV on Ni)", "starting_structure": "a calculated one from the Alexandria database"}, "values": {"mean_charges_e": {"Cu": 0.97, "Ni": 1.5, "F": -0.73}, "charges_of_unlike_sites_e": {"Cu1": 1.46, "Cu2": 0.72}, "mean_basin_volumes_Å3": {"Cu": 13.9, "Ni": 8.4, "F": 13.9}}, "ground_state": {"method": "r²SCAN+U", "program": "our DFT code", "energy_above_hull_meV_per_atom": 154, "magnetic_order": "antiferromagnetic"}, "notes_on_the_results": {"notes": ["The remaining notes are on the crystal's structure and ground state.", "The crystal's relaxation moved far from the starting structure.", "The crystal's relaxation began in space group P-1 with 10 atoms in the primitive cell, and ended within 0.03 Å of the higher symmetry of space group C2/m.", "The lowest calculated mixture of competing phases rests on the fitted energy of Cu, with which that metal's compounds are usually off by 0.1 eV for each of its atoms, and seldom by over 0.3. Alloys and other metal-rich compounds of Cu are left out in r²SCAN+U, and one of them might lower the mixture."]}, "run_times": {"this_property": ["Our DFT code, r²SCAN+U single point with Bader charges (20 atoms, 144 k-points, spin-polarised): 47 s on 16 vCPUs (AMD EPYC)."]}}